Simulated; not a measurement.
{"formula": "NaCeIn2Cl6", "space_group": "C2/m", "property": "refractive index and optical absorption", "method": {"name": "r²SCAN+U by independent particles, moved to HSE06's gap, without excitons, local fields, phonons or spin–orbit coupling", "program": "dft", "known_error": "We have no test on magnets, and in our tests on 54 other crystals with direct gaps over 1.2 eV, it missed the refractive index measured below the gap by 3% on average."}, "notes": ["In a magnet one shift for all transitions is crude, and those within an ion's own shell, which colour many such crystals, are missing. r²SCAN+U misplaces the f levels of Ce, so the transitions from or to them are unreliable.", "Spin–orbit coupling, which is left out, splits a partly filled f shell, and may change the gap and this spectrum markedly.", "The onsets share the error of HSE06's gap. We have no test on such magnets, and in our tests on 44 magnetic insulators of 3d metals HSE06 missed the measured gap by 0.7 eV on average.", "Coordinates of k are in the reciprocal axes of the conventional cell.", "The remaining notes are on the crystal's structure and ground state.", "In our tests on UO₂, CeO₂ and CeF₃, the gap in r²SCAN+U was about 1 to 3 eV too narrow (against the measured gaps in Chen and Kaltsoyannis, J. Phys. Chem. C 126, 11426, 2022; Lukens et al., Chemical Science, 2023; and Itoh et al., Journal of Luminescence, 2009).", "r²SCAN+U can choose the wrong magnetic order, or give one to a crystal that really has none."], "caution": "The crystal's structure or ground state is in some doubt; see the notes after the results.", "structure": {"cell": {"a": 13.017, "b": 7.476, "c": 7.759, "beta": 126.06}, "sites": [["Na", "2a", 0, 0, 0], ["Ce", "2d", 0, 0.5, 0.5], ["In", "4i", 0.2563, 0, 0.7897], ["Cl", "4i", 0.2509, 0, 0.355], ["Cl", "8j", 0.0646, 0.2488, 0.8117]], "relaxed_in": "r²SCAN+U (U = 1 eV on Ce)", "starting_structure": "a calculated one from the Alexandria database"}, "values": {"refractive_index_at_long_wavelengths": 1.78, "electronic_permittivity": 3.17, "refractive_index_at_589_nm": 1.81, "refractive_index_at_589_nm_by_polarisation": {"along b": 1.81, "along a": 1.81, "perpendicular to the ab plane": 1.83}, "birefringence_at_long_wavelengths": 0.018, "birefringence_at_589_nm": 0.02, "abbe_number": 32, "onset_of_direct_absorption_at_1_per_μm_eV": 5.12, "onset_above_band_gap_eV": 1.12, "onset_of_direct_absorption_at_10_per_μm_eV": 5.91, "direct_absorption_at_589_nm_per_μm": 0, "efficiency_of_an_ideal_solar_cell_0.5_μm_thick_by_direct_absorption_percent": 0.0}, "ground_state": {"method": "r²SCAN+U", "program": "dft", "energy_above_hull_meV_per_atom": 37, "magnetic_order": "ferromagnetic", "kind_of_order_is_decided_in_this_method": false}, "notes_on_the_results": {"notes": ["Every transition is moved up by 1.88 eV, which makes the least direct gap 4.03 eV, as in HSE06. The band gap in HSE06 is 4.00 eV, and without phonons nothing is absorbed between the two.", "The transition across r²SCAN+U's least direct gap, at the zone-boundary point k = (0, 0, 0.5), is forbidden or nearly so: its Kane energy 2|p|²/m is under 0.01 eV. The first transition at that point whose mean Kane energy is 1 eV or more lies 2.19 eV higher.", "Direct absorption that is under 1 per μm, but can still matter in a thick piece, begins at the least direct gap of 4.03 eV.", "Some polarisation reaches 1 per μm at 5.09 eV, and at 5.51 eV all of them do, a spread of 0.42 eV. The first polarisation lies at 47° from c and the last at 22° from c, 69° apart. In between, the strongest absorption falls back to 1.1 per μm, at 5.46 eV.", "Up to 11 eV, the mean ε₂, smoothed by 0.1 eV, has peaks of 6.0 at 7.6 eV and 4.3 at 10.7 eV.", "The remaining notes are on the crystal's structure and ground state.", "The magnetic order is undecided, since the lowest states are too close to rank with confidence. The spins lie 7.5 Å or more apart and hardly couple, so they would be paramagnetic at all but the lowest temperatures."]}, "run_times": {"this_property": ["HSE06 single point with band energies (10 atoms, 3×3×3 k-mesh, bands at 5 k-points, spin-polarised): 2.3 min on 16 vCPUs (Intel Xeon).", "r²SCAN+U single point with independent-particle optics, 2 runs (10 atoms, 128 k-points, spin-polarised): 58 s (1 k-point for the optics, 32 empty bands) and 7.2 min (66 empty bands, k·p interpolation between the k-points) on 16 vCPUs (Intel Xeon).", "Together these used 2.8 vCPU-hours."]}}